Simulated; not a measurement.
{"formula": "KYO2", "space_group": "R-3m", "property": "infrared spectrum", "method": {"name": "r²SCAN, from the harmonic vibrations at Γ and the Born charges", "program": "dft", "known_error": "In our tests of r²SCAN on 200 measured infrared and Raman lines of 41 crystals, half of the frequencies were within 1.6% and nine in ten within 7%, soft ones worst, but no intensity was compared with a measurement."}, "notes": ["By symmetry, the optical modes are A1g + Eg, seen in Raman spectra alone; and 2A2u + 2Eu, seen in infrared spectra alone.", "Only a few kinds of bond are examined in naming a mode's motion, so it may also stretch others.", "The lines are at their harmonic, transverse frequencies. Stability away from Γ wasn't calculated. Intensities are areas, averaged over directions and for a mole of the formula as it's written. A relative one has the largest as 100, and is null where symmetry forbids the line. Brackets give the direction of the field that is absorbed. Only the main shares of the kinetic energy are given.", "The remaining notes are on the crystal's structure and ground state.", "The gap in r²SCAN is typically 20 to 30% too narrow, by our tests."], "structure": {"cell": {"a": 3.456, "c": 18.581}, "sites": [["K", "3a", 0, 0, 0], ["Y", "3b", 0, 0, 0.5], ["O", "6c", 0, 0, 0.2288]], "relaxed_in": "r²SCAN", "starting_structure": "a calculated one from the Materials Project"}, "values": {"infrared_active_lines": 4, "strongest_line_cm-1": 260, "its_intensity_km_per_mol": 2009, "total_intensity_km_per_mol": 2595, "highest_polar_longitudinal_frequency_cm-1": 543, "lines": [{"frequency_cm-1": 108, "symmetry": "Eu (⊥ c)", "relative_intensity": 0, "raman_active": false, "kinetic_energy": "K 74%, Y 23%"}, {"frequency_cm-1": 204, "symmetry": "A2u (∥ c)", "relative_intensity": 9, "raman_active": false, "kinetic_energy": "K 72%, O 19%"}, {"frequency_cm-1": 260, "symmetry": "Eu (⊥ c)", "relative_intensity": 100, "raman_active": false, "kinetic_energy": "O 78%, Y 21%", "motion": "stretches Y–O"}, {"frequency_cm-1": 355, "symmetry": "Eg", "relative_intensity": null, "raman_active": true, "kinetic_energy": "O 100%", "motion": "stretches Y–O"}, {"frequency_cm-1": 375, "symmetry": "A2u (∥ c)", "relative_intensity": 20, "raman_active": false, "kinetic_energy": "O 61%, Y 35%", "motion": "stretches Y–O"}, {"frequency_cm-1": 480, "symmetry": "A1g", "relative_intensity": null, "raman_active": true, "kinetic_energy": "O 100%"}]}, "ground_state": {"method": "r²SCAN", "program": "dft", "energy_above_hull_meV_per_atom": 0, "magnetic_order": "none"}, "notes_on_the_results": {"notes": ["The Born charges, as means over directions and each element's atoms, are 1.19 for K, 3.52 for Y and −2.35 for O. A line's dipole needn't follow from the mean Born charges, since their principal values run from 2.38 to 4.09 for Y."]}, "run_times": {"this_property": ["r²SCAN DFPT Γ-point phonons, permittivity and Born charges with their ground state (4 atoms, 196 k-points, further k-points of its own for the field's response): 14 s on 4 vCPUs (AMD EPYC)."]}}